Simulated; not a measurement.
{"formula": "KDy(SO4)2·H2O", "space_group": "P2_1/c", "property": "elastic stiffness", "method": {"name": "r²SCAN, from the stresses under strains of about 1% with the atoms relaxed, at 0 K", "program": "our DFT code", "known_error": "In our tests of r²SCAN on semiconductors and insulators without moments, the bulk modulus was typically 6% from the measured one (167 crystals), and the shear modulus 4%, mostly too high (57)."}, "notes": ["The constants are the independent ones, in Voigt's notation, with x along a and y in the plane of a and b.", "The first three moduli are a polycrystal's, as Hill's means of Reuss's and Voigt's bounds, and they give the sound speeds and the Debye temperature. The hydrostatic bulk modulus is a single crystal's, in the limit of zero pressure. The minimum conductivity is Cahill's estimate of what vibrations alone would carry in the same solid fully disordered, at high temperature, and isn't the crystal's.", "An elastically stable crystal can still have unstable vibrations.", "With 4f held in the core, any softening from those electrons' order or their response to a strain is left out. In our tests on 19 such crystals of trivalent lanthanides, eight of them elements, the bulk modulus was typically 4% from the measured one.", "The remaining notes are on the crystal's structure and ground state.", "Dy is calculated as trivalent, with its 4f electrons held in the core, so their moment and levels are left out. Its PAW file is pslibrary's, regenerated with an added f projector that was set by agreement with VASP.", "The gap in r²SCAN is usually too narrow, but the 4f levels that are left out, above all Pr's and Tb's, can really lie inside a wide gap, and make the real one narrower still."], "caution": "The crystal's structure or ground state is in some doubt; see the notes after the results.", "structure": {"cell": {"a": 10.093, "b": 8.211, "c": 10.28, "beta": 119.11}, "sites": [["K", "4e", 0.2073, 0.1669, 0.1848], ["Dy", "4e", 0.2543, 0.6413, 0.0403], ["H", "4e", 0.4397, 0.5563, 0.6394], ["H", "4e", 0.3207, 0.5165, 0.4785], ["S", "4e", 0.0529, 0.6347, 0.183], ["S", "4e", 0.4932, 0.2064, 0.5958], ["O", "4e", 0.0619, 0.7594, 0.0821], ["O", "4e", 0.0841, 0.7083, 0.3255], ["O", "4e", 0.1014, 0.0641, 0.3854], ["O", "4e", 0.166, 0.5091, 0.2017], ["O", "4e", 0.3358, 0.5809, 0.564], ["O", "4e", 0.3769, 0.6182, 0.902], ["O", "4e", 0.4002, 0.0918, 0.6291], ["O", "4e", 0.4022, 0.2109, 0.9544], ["O", "4e", 0.445, 0.6738, 0.2801]], "relaxed_in": "r²SCAN", "starting_structure": "a calculated one from the Materials Project"}, "values": {"bulk_modulus_GPa": 41.7, "shear_modulus_GPa": 21.3, "young_modulus_GPa": 54.5, "poisson_ratio": 0.28, "elastically_stable": true, "elastic_constants_GPa": {"C11": 84.6, "C12": 33.4, "C13": 33.1, "C22": 39.9, "C23": 32.1, "C33": 91.2, "C44": 32.4, "C55": 29.6, "C66": 18.1, "C15": 2.0, "C25": 4.7, "C35": 11.6, "C46": 5.0}, "density_g_per_cm3": 3.67, "hydrostatic_bulk_modulus_GPa": 37.5, "bulk_modulus_bounds_GPa": [37.5, 45.9], "shear_modulus_bounds_GPa": [18.7, 23.8], "universal_anisotropy_index": 1.6, "bulk_over_shear_modulus": 1.96, "young_moduli_along_x_y_z_GPa": [55.8, 22.0, 62.5], "linear_compressibilities_along_x_y_z_per_TPa": [2.34, 21.0, 3.34], "longitudinal_sound_speed_km_per_s": 4.37, "transverse_sound_speed_km_per_s": 2.41, "mean_sound_speed_km_per_s": 2.68, "debye_temperature_K": 345, "minimum_lattice_thermal_conductivity_W_per_m_K": 0.95}, "ground_state": {"method": "r²SCAN", "program": "our DFT code", "energy_above_hull_meV_per_atom": 0, "magnetic_order_without_4f_moments": "none"}, "notes_on_the_results": {"notes": ["The remaining notes are on the crystal's structure and ground state.", "The crystal's relaxation moved far from the starting structure.", "Learned potentials relaxed some other structures of this formula and put them higher, and DFT didn't calculate them, so one may still be lower."]}, "run_times": {"this_property": ["Our DFT code, r²SCAN relaxation in a fixed cell for the elastic constants, 9 runs (60 atoms, 36 k-points): from 24 s (5 steps) to 3.2 min (7 steps) on 16 vCPUs, summing to 15 min."]}}